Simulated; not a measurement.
{"formula": "Sc2Pd8Te", "space_group": "P4/mmm", "property": "orbital make-up of the electronic states", "method": {"name": "r²SCAN, with Löwdin's projections of the states", "program": "our DFT code", "known_error": "In our tests on 61 crystals, our DFT code and VASP agreed within 0.05 eV on a centre and 1 point on a share nine times in ten, but another choice of orbitals often changes a share by 10 to 60% of itself, and typically moves a centre by 0.1 eV, or by 0.3 for an early metal's d and 0.7 for a metal's p."}, "notes": ["Our DFT code projects the states on free atoms' orbitals, made orthogonal by Löwdin's method, and our own script averages over energy, so counts and shares are approximate.", "A shell's centre is the mean energy of the middle 80% of its filled states, over all its element's atoms, and its marks are the means around their 10% and 90% points. Its count includes its share of the bonds, so a formally empty shell has one too.", "Energies are from the Fermi level, and states are counted down to −12 eV, or −17 for Sc 3d, Te 5s and Te 5p. A shell may have gaps between its marks, so its centre is a mean and needn't be a level. Weight in a distant band can pull a mark far out, and the centre too.", "Densities of states are of both spins, and are converged to about 5%, except beside narrow peaks and in dips. Those at the Fermi level are averaged over about 0.1 eV, so beside a steep edge they take in its tail.", "The rest of the states lies in shells that aren't named, such as most elements' outer s, or in no orbital, as between the atoms. Most metals' empty p shells aren't projected on, so their neighbours' counts and shares take in part of that weight.", "The d shell of Sc is wide enough to take in part of the neighbours' states, so its weight in the filled states and at the Fermi level can be too high.", "These states are calculated without spin–orbit coupling, which would split Te 5p."], "structure": {"cell": {"a": 4.027, "c": 11.342}, "sites": [["Sc", "2g", 0, 0, 0.3313], ["Pd", "2e", 0, 0.5, 0.5], ["Pd", "2h", 0.5, 0.5, 0.3272], ["Pd", "4i", 0, 0.5, 0.1559], ["Te", "1c", 0.5, 0.5, 0]], "relaxed_in": "r²SCAN", "starting_structure": "a calculated one, made by putting other elements into a structure from the Materials Project or the Crystallography Open Database and relaxing it with the learned potential PET-OMat"}, "values": {"filled_shells": {"Sc 3d": {"electrons_per_atom": 1.7, "centre_eV": -2.78, "lower_mark_eV": -4.7, "upper_mark_eV": -0.7}, "Pd 4d": {"electrons_per_atom": 9.3, "centre_eV": -3.05, "lower_mark_eV": -4.7, "upper_mark_eV": -1.4}, "Te 5s": {"electrons_per_atom": 1.7, "centre_eV": -12.87, "lower_mark_eV": -13.5, "upper_mark_eV": -6.0}, "Te 5p": {"electrons_per_atom": 4.0, "centre_eV": -4.99, "lower_mark_eV": -6.6, "upper_mark_eV": -1.1}}, "states_at_the_fermi_level_per_eV_per_atom": 0.27, "mean_states_per_eV_per_atom_in_ranges_from_the_fermi_level": {"−1.5 to 0 eV": 0.67, "−0.3 to 0 eV": 0.29, "0 to 0.3 eV": 0.28, "0 to 1.5 eV": 0.33}, "shares_at_the_fermi_level_percent": {"Pd 4d": 43, "Te 5p": 20, "Sc 3d": 11, "Te 5s": 1, "the rest": 26}, "states_at_the_fermi_level_per_eV_per_atom_of_its_element": {"Sc 3d": 0.17, "Pd 4d": 0.16, "Te 5s": 0.025, "Te 5p": 0.58}}, "ground_state": {"method": "r²SCAN", "program": "our DFT code", "energy_above_hull_meV_per_atom": 0, "magnetic_order": "none"}, "notes_on_the_results": {"notes": ["Within 1.5 eV of the Fermi level the density of states, per eV and atom and averaged over about 0.1 eV, is highest (1.24) at the lower end of that range. Within 1.5 eV of the Fermi level it is lowest (0.19) at +0.55 eV."]}, "run_times": {"this_property": ["Our DFT code, r²SCAN single point with density of states (11 atoms, 243 k-points, 1,536-point k-mesh for the density of states): 21 s on 16 vCPUs (AMD EPYC)."]}}